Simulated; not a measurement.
{"material": "amorphous SiO₂/largely crystalline HfO₂ with an oxide layer of 75% Ti and 25% Mg", "family": "dipole layers between amorphous silica and largely crystalline hafnia", "design": {"dopant": "Mg", "codopant": "Ti", "share": 75}, "added_cations_1e14_per_cm2": {"Mg": 1.81, "Ti": 5.44}, "method": "Learned potentials made this structure. NEP89 quenched the two films, and PET-MAD relaxed them, and then, with every mass set to 25 u, melted the middle of the stack at 5000 K, held it at 3200 K for 4.5 ps, cooled it to 1400 K in 9 ps and then to 100 K, and relaxed it. r²SCAN at 500 eV (PAW, Γ point, dipole correction) then relaxed it for up to 12 steps, towards 0.12 eV/Å. Atoms tagged 0 stayed where the potentials put them, and those tagged 2 moved as one body. The undoped stacks' and crystalline oxides' values were calculated beforehand in the DFT code, with the same PAW files. A threshold shift is the vacuum step of a blank, which is the same stack with a layer of HfO₂, less this stack's.", "check_against_measurements": "This method missed its check: for six elements, differences between mean shifts were 0.32 V off, where 0.25 was allowed and predicting no change gives 0.44. That supports a large change's direction, and not its size. The other quantities are unchecked. Measured with Ti alone, in other stacks: about +0.25 V for 1 nm of its oxide (Maeng et al., Applied Physics Letters 96, 082905, 2010).", "limits": "There is no silicon channel, gate metal or fixed charge, and the layer was put at the interface by hand. The potentials have no explicit long-range electrostatics. PET-MAD's energies favour large dipoles more than r²SCAN's do, so it probably exaggerates differences between layers. The slab's free faces can set its gap. The melt's height is fixed by an assumed volume for each oxide, which the added thickness mostly repeats.", "note": "This is one small glass. Its step scatters from glass to glass by 0.6 to 1.2 V, depending on the layer, so only the mean of many is a prediction. A state's shares are as the DFT code divides it among the atoms, and another division would give other shares.", "zero_of_the_shifts": "The blank only adds HfO₂ to HfO₂, which should shift nothing, yet its vacuum step lies 0.26 ± 0.05 V from that of the stack with no layer, for an unknown cause. So the zero of these shifts is unsure by about that much, and those from the blank were mostly more negative than the measured ones. This layer's mean shift is negative from the blank and positive from the stack with no layer, so the calculation doesn't show which way it moves a threshold.", "threshold_shift_of_all_cells_V": {"mean": -0.209, "standard_error": 0.064, "cells": 125, "mean_from_the_stack_with_no_layer": 0.057}, "r2SCAN": {"vacuum_step_hafnia_less_silica_eV": -1.182, "slab_gap_eV": 3.347, "highest_filled_state_shares": {"Si": 0.0, "O": 0.91, "Hf": 0.04, "Ti": 0.05, "Mg": 0.0}, "lowest_empty_state_shares": {"Si": 0.01, "O": 0.19, "Hf": 0.02, "Ti": 0.79, "Mg": 0.0}, "threshold_shift_V": -0.237, "largest_force_left_eV_per_angstrom": 0.22, "dopants": {"Mg": {"effective_coordination_number": 4.42, "oxygen_bond_angstrom": 2.033, "share_of_its_oxygens_on_Si": 0.4, "share_of_its_oxygens_on_Hf": 0.7}, "Ti": {"effective_coordination_number": 4.18, "oxygen_bond_angstrom": 1.854, "share_of_its_oxygens_on_Si": 0.25, "share_of_its_oxygens_on_Hf": 0.71}}, "Si_O_Si_bridges": 42, "oxygens_on_one_Si": 12, "O_O_bonds": 0}, "structure_from_the_learned_potentials": {"cell_angstrom": [10.5, 10.5, 29.0], "elements": "Si O O Si Si Si Si O O Si Si O Si O O O O O O Si O O Si O O O O Si O Si O Si O O O O O O Si O O O Si O Si O Si Si O Si O Si Si O O Si O O O O O O O Si O Si O O O O O O O O O Hf Hf Hf O O O Hf O Hf O Hf O Hf Hf Hf O O O Hf O O Hf Hf O O Hf Hf O O O Hf O O Hf O O Hf O O O O O Hf Hf O O Hf O O Hf O O Hf Hf O O O O O O O O O O O Hf O O O O Ti O Mg Ti O O O O O O Ti Ti O O O Ti Ti Mg O O O", "tags": "0001100000110101011101100110010111110111010011111000110111100100101010101212122222122221221121121121212111221112112121221122122221112112112111221111111111111111111111", "positions_angstrom": [[0.76, 0.581, 6.088], [4.452, 4.374, 8.254], [8.65, 3.185, 6.977], [7.055, 4.006, 12.869], [9.993, 5.36, 10.481], [4.683, 7.5, 6.787], [5.706, 1.906, 6.18], [0.191, 9.733, 6.794], [2.17, 0.05, 5.435], [8.631, 1.666, 6.388], [5.019, 7.608, 12.005], [6.61, 7.268, 12.041], [9.533, 9.768, 7.937], [8.69, 4.008, 16.135], [4.379, 6.017, 6.174], [0.144, 4.294, 11.51], [1.183, 1.844, 7.013], [0.968, 9.579, 11.209], [8.401, 3.075, 12.491], [8.133, 9.947, 12.892], [5.341, 3.475, 5.916], [5.727, 10.202, 9.535], [7.148, 6.15, 10.971], [3.704, 10.429, 7.69], [3.813, 7.754, 8.143], [0.402, 2.588, 13.467], [0.335, 6.776, 10.298], [9.352, 4.511, 7.581], [2.787, 3.875, 6.277], [10.029, 2.917, 12.147], [4.206, 8.718, 5.797], [8.176, 2.552, 16.514], [9.843, 10.083, 9.502], [8.712, 5.952, 11.256], [0.38, 8.727, 15.632], [5.363, 1.263, 11.748], [7.197, 1.58, 5.637], [4.845, 9.23, 11.885], [3.298, 4.202, 9.39], [9.604, 6.448, 15.1], [8.646, 0.603, 7.63], [3.861, 3.567, 10.777], [1.56, 3.396, 7.224], [2.054, 3.38, 8.77], [3.46, 7.101, 9.603], [4.735, 6.872, 10.574], [1.091, 7.94, 11.238], [3.902, 2.01, 11.26], [2.559, 7.996, 10.56], [7.62, 7.162, 7.936], [9.89, 1.242, 5.394], [4.726, 0.668, 8.72], [5.815, 10.27, 11.141], [7.435, 5.173, 13.895], [8.622, 8.436, 7.933], [10.296, 0.145, 10.959], [7.336, 9.914, 11.483], [3.707, 1.254, 9.835], [7.109, 6.69, 9.418], [9.582, 4.357, 9.177], [0.354, 4.46, 6.945], [0.767, 7.567, 12.782], [4.675, 0.869, 5.46], [4.265, 4.461, 6.629], [9.551, 10.454, 12.422], [3.661, 10.243, 6.065], [2.708, 5.686, 9.524], [8.454, 5.859, 7.352], [2.785, 3.6, 14.826], [5.608, 1.663, 7.797], [6.522, 4.698, 11.457], [6.298, 7.531, 7.049], [5.039, 9.488, 15.172], [6.629, 1.566, 23.603], [8.409, 8.627, 13.835], [5.191, 1.564, 22.078], [4.308, 7.335, 15.258], [10.446, 5.06, 22.073], [6.303, 10.313, 21.791], [9.074, 5.059, 23.541], [3.777, 6.82, 21.598], [10.441, 1.564, 22.074], [6.641, 2.059, 16.114], [5.188, 8.566, 22.083], [3.775, 10.318, 21.595], [7.776, 10.313, 23.175], [9.035, 3.304, 21.59], [3.486, 6.77, 19.332], [7.779, 6.812, 23.176], [7.779, 3.309, 23.173], [2.892, 8.67, 16.036], [2.212, 10.487, 17.674], [3.817, 8.57, 23.555], [9.286, 3.354, 19.447], [7.75, 8.375, 19.747], [9.029, 6.814, 21.591], [6.349, 8.654, 18.416], [9.04, 10.136, 19.535], [1.377, 8.565, 23.602], [10.301, 5.075, 19.897], [2.526, 6.814, 23.18], [6.001, 1.509, 18.109], [6.312, 3.313, 21.782], [9.849, 1.497, 19.999], [2.391, 8.563, 19.376], [3.525, 3.214, 19.511], [1.062, 3.312, 21.782], [6.634, 5.06, 23.603], [3.385, 10.305, 19.473], [4.388, 2.903, 17.622], [2.324, 6.703, 17.661], [2.528, 3.312, 23.177], [1.612, 1.081, 15.627], [5.061, 7.01, 18.036], [1.055, 6.814, 21.789], [4.92, 8.745, 19.931], [1.053, 10.315, 21.789], [9.027, 6.784, 19.397], [2.524, 10.315, 23.179], [9.069, 8.564, 23.546], [10.273, 10.217, 17.934], [7.85, 5.762, 15.692], [3.819, 1.565, 23.552], [3.784, 3.311, 21.594], [4.697, 3.582, 15.642], [6.304, 6.815, 21.792], [1.382, 5.062, 23.603], [10.44, 8.565, 22.075], [5.195, 5.062, 22.079], [2.506, 4.915, 19.429], [7.817, 4.951, 19.418], [10.203, 8.515, 19.996], [9.025, 10.315, 21.589], [5.036, 5.056, 19.814], [5.089, 1.713, 19.902], [6.629, 8.563, 23.606], [2.466, 1.593, 19.7], [4.171, 5.466, 15.642], [1.376, 1.568, 23.604], [7.134, 0.118, 18.967], [1.214, 8.41, 17.504], [7.867, 2.547, 18.178], [3.823, 5.063, 23.548], [9.069, 1.559, 23.548], [6.267, 4.662, 16.829], [6.304, 5.468, 18.416], [10.318, 6.904, 17.896], [1.01, 5.244, 18.186], [0.449, 1.285, 17.143], [6.37, 7.288, 15.321], [7.17, 0.196, 13.946], [4.087, 1.418, 15.133], [4.72, 10.398, 17.747], [10.36, 1.767, 10.984], [5.843, 3.23, 13.706], [3.408, 10.468, 16.189], [10.178, 7.883, 14.278], [4.187, 7.188, 13.3], [7.335, 9.421, 16.763], [2.936, 1.74, 12.494], [6.817, 9.113, 15.155], [2.075, 2.187, 14.135], [5.597, 1.291, 13.885], [7.547, 6.821, 17.781], [0.299, 3.024, 17.988], [9.366, 1.492, 16.22]]}, "structure_after_r2SCAN": {"cell_angstrom": [10.5, 10.5, 29.0], "elements": "Si O O Si Si Si Si O O Si Si O Si O O O O O O Si O O Si O O O O Si O Si O Si O O O O O O Si O O O Si O Si O Si Si O Si O Si Si O O Si O O O O O O O Si O Si O O O O O O O O O Hf Hf Hf O O O Hf O Hf O Hf O Hf Hf Hf O O O Hf O O Hf Hf O O Hf Hf O O O Hf O O Hf O O Hf O O O O O Hf Hf O O Hf O O Hf O O Hf Hf O O O O O O O O O O O Hf O O O O Ti O Mg Ti O O O O O O Ti Ti O O O Ti Ti Mg O O O", "tags": "0001100000110101011101100110010111110111010011111000110111100100101010101212122222122221221121121121212111221112112121221122122221112112112111221111111111111111111111", "positions_angstrom": [[0.76, 0.581, 6.088], [4.452, 4.374, 8.254], [8.65, 3.185, 6.977], [7.44, 3.857, 12.67], [10.112, 5.381, 10.406], [4.683, 7.5, 6.787], [5.706, 1.906, 6.18], [0.191, 9.733, 6.794], [2.17, 0.05, 5.435], [8.631, 1.666, 6.388], [5.144, 7.626, 12.106], [6.708, 7.162, 12.054], [9.533, 9.768, 7.937], [9.348, 3.982, 15.956], [4.379, 6.017, 6.174], [0.451, 4.364, 11.338], [1.183, 1.844, 7.013], [0.755, 9.447, 11.442], [8.826, 3.054, 12.238], [8.311, 9.894, 12.562], [5.341, 3.475, 5.916], [5.703, 10.047, 9.361], [7.306, 6.11, 10.963], [3.704, 10.429, 7.69], [3.813, 7.754, 8.143], [0.862, 2.673, 13.29], [0.375, 6.817, 10.107], [9.352, 4.511, 7.581], [2.787, 3.875, 6.277], [10.456, 2.94, 11.97], [4.206, 8.718, 5.797], [8.852, 2.514, 16.312], [10.07, 10.135, 9.413], [8.881, 5.984, 11.255], [0.84, 8.653, 15.383], [5.754, 1.248, 11.354], [7.197, 1.58, 5.637], [5.086, 9.278, 11.906], [3.304, 4.216, 9.391], [10.016, 6.441, 14.832], [8.646, 0.603, 7.63], [3.968, 3.563, 10.735], [1.56, 3.396, 7.224], [2.054, 3.38, 8.77], [3.487, 7.161, 9.62], [4.692, 6.988, 10.674], [1.151, 7.889, 11.116], [4.228, 2.021, 11.161], [2.513, 8.205, 10.323], [7.62, 7.162, 7.936], [9.89, 1.242, 5.394], [4.726, 0.668, 8.72], [6.042, 10.138, 10.923], [7.818, 4.969, 13.748], [8.622, 8.436, 7.933], [10.458, 0.23, 10.864], [7.551, 9.636, 11.134], [3.732, 1.232, 9.846], [7.149, 6.685, 9.431], [9.582, 4.357, 9.177], [0.354, 4.46, 6.945], [1.163, 7.275, 12.602], [4.675, 0.869, 5.46], [4.265, 4.461, 6.629], [9.42, 10.921, 12.107], [3.661, 10.243, 6.065], [2.771, 5.713, 9.606], [8.454, 5.859, 7.352], [3.254, 3.43, 14.929], [5.608, 1.663, 7.797], [6.784, 4.59, 11.329], [6.298, 7.531, 7.049], [5.495, 9.269, 15.205], [7.412, 1.466, 23.321], [8.89, 8.672, 13.474], [5.974, 1.465, 21.795], [4.728, 7.141, 15.474], [11.229, 4.96, 21.791], [7.086, 10.214, 21.508], [9.857, 4.959, 23.259], [4.56, 6.72, 21.316], [11.224, 1.464, 21.792], [7.326, 2.028, 15.918], [5.972, 8.466, 21.801], [4.558, 10.218, 21.313], [8.559, 10.213, 22.893], [9.818, 3.205, 21.308], [4.222, 6.702, 19.012], [8.562, 6.713, 22.893], [8.563, 3.21, 22.891], [3.295, 8.692, 15.826], [2.886, 10.573, 17.507], [4.601, 8.47, 23.273], [10.063, 3.26, 19.174], [8.513, 8.278, 19.46], [9.812, 6.715, 21.309], [7.08, 8.573, 18.143], [9.768, 10.034, 19.268], [2.16, 8.465, 23.32], [11.073, 4.98, 19.619], [3.309, 6.715, 22.898], [6.709, 1.394, 17.853], [7.095, 3.213, 21.5], [10.625, 1.39, 19.693], [3.112, 8.444, 19.008], [4.228, 3.105, 19.269], [1.846, 3.212, 21.5], [7.418, 4.961, 23.321], [4.084, 10.215, 19.236], [5.07, 2.752, 17.429], [3.165, 6.617, 17.16], [3.311, 3.212, 22.894], [2.131, 0.916, 15.352], [5.724, 6.959, 17.641], [1.838, 6.714, 21.507], [5.646, 8.562, 19.659], [1.836, 10.216, 21.507], [9.796, 6.676, 19.121], [3.307, 10.216, 22.897], [9.853, 8.465, 23.264], [10.954, 10.074, 17.634], [8.35, 5.66, 15.458], [4.602, 1.465, 23.269], [4.567, 3.211, 21.312], [5.352, 3.384, 15.451], [7.087, 6.716, 21.51], [2.166, 4.962, 23.32], [11.223, 8.465, 21.793], [5.978, 4.962, 21.796], [3.262, 4.854, 19.063], [8.585, 4.856, 19.167], [10.971, 8.412, 19.683], [9.809, 10.215, 21.306], [5.772, 5.03, 19.559], [5.838, 1.631, 19.653], [7.413, 8.464, 23.323], [3.194, 1.504, 19.562], [4.875, 5.232, 15.302], [2.16, 1.468, 23.322], [7.875, 0.001, 18.678], [1.792, 8.352, 17.209], [8.585, 2.458, 17.98], [4.606, 4.964, 23.265], [9.852, 1.46, 23.266], [6.892, 4.528, 16.688], [7.054, 5.371, 18.222], [11.098, 6.743, 17.605], [1.796, 5.103, 17.76], [1.114, 1.198, 16.905], [6.873, 7.143, 15.129], [7.22, -0.028, 13.58], [4.72, 1.316, 15.072], [5.408, 10.278, 17.589], [10.924, 1.786, 10.848], [6.275, 3.0, 13.462], [4.032, 10.384, 16.029], [10.607, 7.863, 14.024], [4.416, 7.263, 13.461], [7.945, 9.325, 16.426], [3.607, 1.661, 12.591], [7.238, 8.934, 14.898], [2.476, 2.193, 14.045], [5.694, 1.128, 13.425], [8.247, 6.731, 17.546], [1.055, 2.959, 17.696], [10.022, 1.44, 16.004]]}, "run_times": ["melt and quench of 2 cells with the learned potential PET-MAD, 64 runs (166 atoms): 2,293 to 5,733 s each on 4 vCPUs (AMD EPYC, Intel Xeon).", "r²SCAN relaxation, 127 runs (166 atoms): 90 to 1,188 s each on 16 vCPUs (AMD EPYC, Intel Xeon).", "HSE06 single point, 4 runs (166 atoms): 429 to 590 s each on 16 vCPUs (AMD EPYC)."]}